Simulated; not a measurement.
{"formula": "Ni4S", "space_group": "P-42_1c", "property": "optical response and colour of a metal", "method": {"name": "r²SCAN", "program": "dft", "known_error": "In our tests on 21 metals, its reflectance near 633 nm missed the measured one by 4 percentage points in the median, but by 19 to 28 in copper, TiN and AuAl₂, and in an earlier test by 38 in VN."}, "notes": ["The spectrum is that of independent particles, without local fields or spin–orbit coupling. The free electrons' damping isn't calculated, but taken as 0.1 eV. The transitions between bands are smeared by 0.1 eV, and their lifetimes, which would smooth peaks and dips, are left out.", "A reflectance is a flat surface's at normal incidence, and the colour is that of its mirror reflection in daylight. They and ε are means over polarisations. The film is free-standing and has that mean ε, and the sunlight is AM1.5G. The sphere is far smaller than the wavelength, and a value for a range is a mean over photon energy.", "The lowest plasmon is taken as the first energy at which ε₁ rises through zero with an ε₂ under 2, or under 5 if that zero is sharp. The strongest peak of energy loss can lie far higher. Over 8 eV ε₁ often grazes zero, so the plasmon can be many eV wide, and another zero could have counted. Its energy hasn't been tested against measurement."], "values": {"unscreened_plasma_energy_of_free_electrons_eV": 2.13, "least_unscreened_plasma_energy_over_polarisations_eV": 1.96, "polarisation_of_plasmon_and_onset": "across c", "lowest_plasmon_eV": 20.94, "interband_onset_eV": null, "reflectance_percent": {"450 nm": 48, "550 nm": 50, "633 nm": 49, "650 nm": 48}, "permittivity_at_633_nm": {"ε1": 5.2, "ε2": 19}, "interband_ε2": {"0.5 eV": 90, "0.75 eV": 54, "1 eV": 38, "1.25 eV": 22, "1.5 eV": 18, "2 eV": 19, "3 eV": 15, "5 eV": 6.6}, "colour_CIELAB": {"L*": 76, "a*": -1, "b*": 1, "C*": 1}, "sunlight_absorbed_by_an_opaque_piece_percent": 45, "daylight_through_a_10_nm_film_percent": 25, "width_of_hyperbolic_range_eV": 0.0, "absorption_of_a_small_sphere_in_water_um2_per_um3": {"400 to 700 nm": 14, "700 to 1350 nm": 6.4}, "mean_interband_ε2_from_800_to_2500_nm": 40}, "structure": {"cell": {"a": 4.644, "c": 5.047}, "sites": [["Ni", "8e", 0.1391, 0.2606, 0.3406], ["S", "2a", 0, 0, 0]], "relaxed_in": "r²SCAN", "starting_structure": "a calculated one from the Alexandria database"}, "ground_state": {"method": "r²SCAN", "program": "dft", "energy_above_hull_meV_per_atom": 106, "magnetic_order": "none"}, "notes_on_the_results": {"notes": ["The free electrons' plasma energy is 2.13 eV (2.2 across c and 2.0 along c). The plasmon is given for light polarised across c, where the crystal conducts best. That polarisation's ε₁ first rises through zero at 1.51 eV, but with an ε₂ of 18 that is too damped to count as a plasmon. The lowest zero that is sharp, or has little loss, is the plasmon at 20.94 eV.", "For light polarised across c, the ε₂ of the transitions between bands is already over 1 at 0.3 eV, the lowest energy that is looked at, so no onset is given. A clear window, in which it stays under 1 just above the plasmon, is looked for only where the plasmon lies under 5 eV.", "At 633 nm, depending on the polarisation, it reflects 50% across c and 47% along c, a contrast of 2 points by the unrounded values.", "The absorption of a small sphere of it in water has no strong, clear peak between 0.5 and 5 eV, but rises to 74 μm² per μm³ by 5 eV. The sphere's plasmon needs ε₁ near −3.5 and a small ε₂.", "From 0.31 eV to 0.65 eV, ε₁ is negative for one polarisation and positive for another, and that is the widest of several such stretches. But to count as hyperbolic it has to be larger in size than ε₂ in both, and no such range is 0.05 eV wide. Within that stretch it comes nearest at 0.47 eV, where ε is −31 + 107i across c and 26 + 89i along c."]}, "run_times": {"this_property": ["r²SCAN single point with independent-particle optics (10 atoms, 588 k-points, 294-point k-mesh for the optics, 157 bands, k·p interpolation between the k-points): 90 s on 4 vCPUs (AMD EPYC)."]}}